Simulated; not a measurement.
{"formula": "Cu2FeSnSe4", "space_group": "I-42m", "property": "shifts of the vibrations at Γ with pressure", "method": {"name": "harmonic modes at Γ, from force constants by displacements in r²SCAN, in cells with 1% less and more volume, with the shape and atoms relaxed, in the same magnetic order", "program": "The DFT code, with our own scripts for the modes and their slopes", "known_error": "We haven't tested a magnet's slopes against measurement, but in 14 insulators without moments, half of 62 measured slopes, all under 10 cm⁻¹ per GPa, were met within 0.4."}, "notes": ["A Grüneisen parameter is −d ln ν/d ln V, and a slope is that times the frequency over the bulk modulus, both at zero pressure and 0 K.", "In our tests, two codes' Grüneisen parameters differed by up to 0.15 for lines above 170 cm⁻¹, and mostly by up to 0.4 for those from 90 to 150, and none under 90 was compared. For a line near 90 cm⁻¹ that pressure softens fast, they were −5.9 and −4.4.", "Polar modes are taken at their transverse frequencies.", "The magnetic order lowers the symmetry, and so splits some lines. Their means are given.", "The values leave out spin–orbit coupling.", "The remaining notes are on the crystal's structure and ground state.", "r²SCAN can choose the wrong magnetic order, or give one to a crystal that really has none."], "caution": "The crystal's structure or ground state is in some doubt; see the notes after the results.", "values": {"highest_mode_slope_cm-1_per_GPa": 6.5, "highest_mode_gruneisen_parameter": 1.73, "least_gruneisen_parameter_of_modes_from_50_cm-1": -1.5, "modes": [{"frequency_cm-1": 64, "symmetry": "E", "allowed_in": "Raman and infrared", "gruneisen_parameter": -1.5, "slope_cm-1_per_GPa": -1.5, "kinetic_energy_and_motion": "Se 39%, Cu 34%, Sn 19%"}, {"frequency_cm-1": 143, "symmetry": "B2", "allowed_in": "Raman and infrared", "gruneisen_parameter": 2.2, "slope_cm-1_per_GPa": 5.0, "kinetic_energy_and_motion": "Cu 79%; stretches Cu–Se"}, {"frequency_cm-1": 155, "symmetry": "E", "allowed_in": "Raman and infrared", "gruneisen_parameter": 2.2, "slope_cm-1_per_GPa": 5.3, "kinetic_energy_and_motion": "Cu 64%; stretches Cu–Se"}, {"frequency_cm-1": 161, "symmetry": "A1", "allowed_in": "Raman", "gruneisen_parameter": 1.5, "slope_cm-1_per_GPa": 3.9, "kinetic_energy_and_motion": "Se 100%"}, {"frequency_cm-1": 184, "symmetry": "E", "allowed_in": "Raman and infrared", "gruneisen_parameter": 2.72, "slope_cm-1_per_GPa": 7.8, "kinetic_energy_and_motion": "Se 54%, Cu 45%; stretches Cu–Se"}, {"frequency_cm-1": 186, "symmetry": "A1", "allowed_in": "Raman", "gruneisen_parameter": 1.45, "slope_cm-1_per_GPa": 4.2, "kinetic_energy_and_motion": "Se 100%"}, {"frequency_cm-1": 213, "symmetry": "E", "allowed_in": "Raman and infrared", "gruneisen_parameter": 1.44, "slope_cm-1_per_GPa": 4.8, "kinetic_energy_and_motion": "Se 58%, Sn 40%"}, {"frequency_cm-1": 219, "symmetry": "B2", "allowed_in": "Raman and infrared", "gruneisen_parameter": 1.44, "slope_cm-1_per_GPa": 4.9, "kinetic_energy_and_motion": "Se 63%, Sn 37%"}, {"frequency_cm-1": 223, "symmetry": "E", "allowed_in": "Raman and infrared", "gruneisen_parameter": 2.03, "slope_cm-1_per_GPa": 7.1, "kinetic_energy_and_motion": "Fe 54%, Se 44%; stretches Fe–Se"}, {"frequency_cm-1": 240, "symmetry": "B2", "allowed_in": "Raman and infrared", "gruneisen_parameter": 1.73, "slope_cm-1_per_GPa": 6.5, "kinetic_energy_and_motion": "Fe 64%, Se 32%; stretches Fe–Se"}], "other_modes_as_cm-1_and_gruneisen_parameter": [[68, -0.3], [78, -0.6], [84, -0.5], [170, 1.77], [194, 2.25]], "bulk_modulus_GPa": 64, "percent_change_of_axes_for_1_percent_of_volume": {"a": 0.31, "c": 0.38}}, "structure": {"cell": {"a": 5.73, "c": 11.207}, "sites": [["Cu", "4d", 0, 0.5, 0.25], ["Fe", "2a", 0, 0, 0], ["Sn", "2b", 0, 0, 0.5], ["Se", "8i", 0.2381, 0.2381, 0.1334]], "relaxed_in": "r²SCAN", "starting_structure": "a calculated one from the Materials Project"}, "ground_state": {"method": "r²SCAN", "program": "dft", "energy_above_hull_meV_per_atom": 15, "magnetic_order": "antiferromagnetic"}, "notes_on_the_results": {"notes": ["A separate calculation of its harmonic spectrum, by frozen waves, found no imaginary mode at its own wavevectors.", "The remaining notes are on the crystal's structure and ground state.", "Without a U, the gap in r²SCAN of a compound with moments on an open d shell can be several times too narrow."]}, "run_times": {"this_property": ["r²SCAN relaxation in a fixed cell, 6 runs (16 atoms, 128 k-points, spin-polarised): from 2.8 min (1 step) to 8.0 min (5 steps) on 16 vCPUs, summing to 32 min.", "r²SCAN finite-difference Γ-point phonons with their ground state, 3 runs (16 atoms, 128 k-points, spin-polarised): 41 to 62 min each on 16 vCPUs (Intel Xeon), summing to 2.5 h.", "Together these used 48 vCPU-hours."]}}